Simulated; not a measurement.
{"film": "amorphous Si₂N₂O", "guest": "Li", "charge": "+1", "method": "Plane-wave PAW DFT in our DFT code, at Γ, in fixed periodic cells with one added atom of the guest. Many starts were proposed by a learned potential, and r²SCAN found every structure here, with a cutoff of 330 eV, coarse grids and a held total spin. Energies are single points at those structures, with a free spin and the program's search for lower electronic states, in r²SCAN, r²SCAN+rVV10 and PBEsol at 570 eV, and in HSE06 and DD-PBE0 at 510 eV. (The cutoffs are smooth, and the program's warnings quote their upper ends, 10% higher.) Another method may prefer another site, spin or path than r²SCAN's. DD-PBE0 is PBE0 with 1/ε∞ of exact exchange, here 0.3. A full shell with a wide gap was tested for a magnetic state only in r²SCAN. There is no spin–orbit coupling, and no thermal or zero-point term. A cell's highest filled and lowest empty Kohn–Sham levels are given where they lie at the guest, shifted for its images, which can put them outside the gap.", "cells": "The film is modelled by 6 periodic cells, with no surface, which were chosen from 32 for a low energy, a wide gap and few dangling bonds. First the learned potential PET-MAD-S 1.6 quenched 1 from the melt at a median rate of about 60 K/ps, with springs to keep hot anions from pairing; learned NEP potentials quenched 5 from the melt at a median rate of about 4 K/ps and a chosen density, with springs against gas molecules, and the learned PET-MAD-S 1.6 annealed those. r²SCAN, in an earlier build of our DFT code, then aged each by keeping whichever of over 100 local disturbances lowered it, and r²SCAN+rVV10 relaxed it to zero stress. This record uses 3 of them.", "check_against_measurements": "This film and charge haven't been checked. In the method's main check, which it missed, singly charged ions' barriers in SiO₂ and As₂Se₃ were about a quarter too low. Six looser comparisons were from 56% too low to 31% too high, and four disputed or doubtful measurements were missed by factors of 2 to 9.", "known_errors": "Cells' barriers scatter by a median 21% of their mean. A missed chain leaves a barrier too high, and a missed site too low. Searched twice as hard from another seed, 11 barriers under 2.8 eV moved by a mean of 7% (37% at worst). Higher ones are usually too high: 11 moved by a mean of 12% (39% at worst), mostly downwards. The RPA, at r²SCAN's structures, differed from 113 full shells' barriers by a mean of 4%, and VASP's r²SCAN from 14 barriers by 1%. In cells four times as large, 9 barriers at charge +1 moved by a mean of 1.4%, and 3 other saddles weren't found again. Real films have rarer and deeper traps, and other defects, than a few small cells do.", "film_alone": {"atoms_in_a_cell": {"N": 44, "O": 22, "Si": 44}, "density_g_per_cm3": 2.84, "r²SCAN_permittivity_at_Γ_as_a_median_of_three_cells": {"static": 6.3, "optical": 3.3}, "gap_at_Γ_eV": {"r²SCAN": 3.74, "r²SCAN+rVV10": 3.68, "PBEsol": 3.19, "HSE06": 4.68, "DD-PBE0": 5.89}, "flaws_summed_over_these_cells": {"O with 3 bonds": 1, "Si with 5 bonds": 1, "N with 4 bonds": 1, "N with 2 bonds": 1}}, "definitions": "A cell's barrier is the highest top on the lowest chain of hops found that takes the guest from its lowest site to a site at least 10 Å away, and counts from the lowest site. The search, in r²SCAN, pulled the guest from the low sites in many directions, ran elastic bands between some of them, converged the saddles that mattered, and relaxed to both sides of each. The other methods were run only at the first site and r²SCAN's one or two highest tops, so they can miss their own highest. It's that atom's own barrier, with no field and no other defect. The charge is the whole cell's, and the barrier has no correction for its images. The film's strain energy is that of its atoms as they stand, with the guest taken away, over the untouched film. Its lasting change compares the last site with the first, each emptied and relaxed. Two of the film's atoms count as bonded up to 0.33 Å over their covalent radii's sum, unless both are Si, Ge, B or P and they share two or more N, O or C neighbours. A bond is listed as broken or made only if their distance also changes by over 0.5 Å, and a metal's contacts with metals, Si or Ge aren't listed.", "this_charge's_mean_energy_over_the_stablest_at_mid-gap_eV": {"r²SCAN": 0.0, "HSE06": 0.0}, "methods_spread_percent_of_r²SCAN's": 10, "methods_agree_on_the_cells'_order": true, "rates": {"about": "log₁₀ of the rate a second of such a move, from each method's mean barrier, with an assumed prefactor of 10¹³ a second, no field, and the film and the charge unchanged. An error of 0.2 eV is 1.5 powers of ten at 400 °C.", "100 °C": {"r²SCAN": -5.1, "r²SCAN+rVV10": -5.1, "PBEsol": -3.3, "HSE06": -4.8, "DD-PBE0": -5.0, "r²SCAN's_slowest_and_fastest_cells": [-5.6, -4.1]}, "400 °C": {"r²SCAN": 3.0, "r²SCAN+rVV10": 3.0, "PBEsol": 3.9, "HSE06": 3.1, "DD-PBE0": 3.0, "r²SCAN's_slowest_and_fastest_cells": [2.7, 3.5]}}, "by_cell": {"cell 1": {"search": "220 pulls and 9 bands met 26 sites and 12 converged saddles, in 6,272 force calls, of which the last 3,613 gained little or nothing.", "r²SCAN": {"lowest_site": {"film's_bonds_changed": "none", "neighbours_Å": "O 1.96, O 1.96, N 2.12, N 2.52", "guest's_Bader_charge_e": 0.92, "cell's_moment_μB": 0, "film's_strain_energy_eV": 0.4, "atoms_within_3.6_Å_of_the_guest_xyz": "O -0.21 1.94 0.18; O 0.11 -1.67 1.02; N -2.10 0.31 0.01; N -1.14 -1.75 -1.41; Si -1.14 -2.48 0.24; Si -1.93 2.00 0.02; Si -2.37 -0.50 -1.53; O 1.56 -1.34 -2.30; Si 0.45 2.80 1.43; N -1.69 0.40 -2.79; Si 0.12 -1.97 -2.75; Si 0.86 -2.28 2.39; Si -3.39 -0.65 0.63; O -0.71 2.43 2.49; N -2.63 -2.14 1.17"}, "highest_top": {"distance_from_the_lowest_site_Å": 6.6, "film's_bonds_changed_since_then": "none", "neighbours_Å": "O 1.67, O 1.83, N 1.96", "guest's_Bader_charge_e": 0.89, "cell's_moment_μB": 0, "film's_strain_energy_eV": 0.78, "atoms_within_3.6_Å_of_the_guest_xyz": "O 0.76 0.41 1.43; O -1.08 -1.38 -0.53; N 0.33 0.53 -1.86; Si -1.01 -0.63 -1.97; Si 1.72 1.37 -1.31; Si -0.45 1.09 2.39; O 1.12 2.44 -0.27; Si -0.25 -2.77 -0.22; N 1.45 -2.49 -0.04; N 2.99 0.37 -0.67; N -0.79 2.59 1.55; N -1.78 -0.04 2.61; N -2.08 0.64 -2.39; Si 1.79 0.08 2.70; Si -0.62 1.42 -3.03; O -3.45 -0.14 0.39; Si 0.00 3.47 0.26; N -0.38 -3.28 1.36; Si 1.32 -2.90 1.64; N 1.61 -1.65 2.74"}, "hops": [{"top_eV": 1.28, "neighbours_at_the_top_Å": "N 1.90, N 1.98, N 2.40, O 2.50, N 2.55, Si 2.58", "next_site_eV": 0.59, "neighbours_there_Å": "O 1.82, N 1.95, N 2.06, N 2.23, O 2.26, Si 2.43", "guest_moves_Å": 5.3, "film's_largest_move_Å": 0.1, "lesser_sites_passed": 1}, {"top_eV": 1.37, "neighbours_at_the_top_Å": "O 1.67, O 1.83, N 1.96", "next_site_eV": 0.64, "neighbours_there_Å": "N 2.19, O 2.23, N 2.25, O 2.38, N 2.48", "guest_moves_Å": 4.9, "film's_largest_move_Å": 0.2, "lesser_sites_passed": 1}], "film's_bonds_changed_at_the_end": "none", "lasting_change_in_the_film_eV": 0.0}}, "cell 2": {"search": "245 pulls and 18 bands met 42 sites and 16 converged saddles, in 8,194 force calls, of which the last 3,596 gained little or nothing.", "r²SCAN": {"lowest_site": {"film's_bonds_changed": "none", "neighbours_Å": "O 1.86, N 2.15, N 2.18, O 2.48, O 2.51", "guest's_Bader_charge_e": 0.91, "cell's_moment_μB": 0, "film's_strain_energy_eV": 0.37, "atoms_within_3.6_Å_of_the_guest_xyz": "O 0.31 -1.57 -0.95; N -1.64 1.14 0.78; N 2.03 0.27 -0.75; O 1.50 0.99 1.71; O -0.66 1.66 -1.76; Si 2.17 -1.59 -0.89; Si -1.79 2.19 -0.68; Si 2.66 1.16 0.58; Si -3.20 0.41 0.33; Si -1.45 1.74 2.42; Si 2.42 0.87 -2.26; N 2.46 -2.32 0.66; Si 0.25 -2.73 -2.10"}, "highest_top": {"distance_from_the_lowest_site_Å": 2.9, "film's_bonds_changed_since_then": {"broken": {"Si–O": 2}, "made": {"Si–O": 1}}, "neighbours_Å": "O 1.82, O 1.89, N 2.02, N 2.29, O 2.43", "guest's_Bader_charge_e": 0.89, "cell's_moment_μB": 0, "film's_strain_energy_eV": 0.32, "atoms_within_3.6_Å_of_the_guest_xyz": "O -0.77 -1.52 -0.66; O 1.16 1.46 0.30; N -1.36 1.09 1.03; N 0.72 0.23 -2.16; O 2.08 -1.24 -0.05; Si 0.30 -1.50 -1.93; Si 0.11 1.96 1.50; Si 1.69 1.37 -1.31; Si -2.01 -1.84 0.36; Si -1.29 0.14 2.47; N -1.52 -1.49 1.99; N 0.21 0.93 2.93; O -3.17 -0.95 -0.36; Si -2.67 2.05 0.51; N 1.12 -3.01 -1.52"}, "hops": [{"top_eV": 0.63, "neighbours_at_the_top_Å": "O 1.83, N 2.40", "next_site_eV": 0.31, "neighbours_there_Å": "O 1.97, N 2.10, N 2.16, O 2.28", "guest_moves_Å": 0.3, "film's_largest_move_Å": 1.3, "lesser_sites_passed": 3}, {"neighbours_at_the_top_Å": "O 1.82, O 1.89, N 2.02, N 2.29, O 2.43", "next_site_eV": 0.56, "neighbours_there_Å": "O 1.97, O 2.22, O 2.32, O 2.37", "guest_moves_Å": 5.2, "film's_largest_move_Å": 0.3}, {"top_eV": 1.12, "neighbours_at_the_top_Å": "N 2.02, O 2.41, N 2.53", "next_site_eV": 0.88, "neighbours_there_Å": "O 1.92, N 2.10, N 2.35", "guest_moves_Å": 5.9, "film's_largest_move_Å": 0.1, "lesser_sites_passed": 1}], "film's_bonds_changed_at_the_end": {"broken": {"Si–O": 2}, "made": {"Si–O": 1}}, "lasting_change_in_the_film_eV": -0.26}}, "cell 3": {"search": "187 pulls and 12 bands met 30 sites and 10 converged saddles, in 4,273 force calls, of which the last 3,625 gained little or nothing.", "r²SCAN": {"lowest_site": {"film's_bonds_changed": "none", "neighbours_Å": "N 1.96, O 1.99, N 2.15, O 2.21, N 2.44", "guest's_Bader_charge_e": 0.89, "cell's_moment_μB": 0, "highest_filled_level": {"over_the_film's_valence_edge_eV": -1.22, "share_on_the_guest": 0.03}, "film's_strain_energy_eV": 0.51, "atoms_within_3.6_Å_of_the_guest_xyz": "N -0.22 1.94 0.07; O -0.99 -1.19 1.24; N 0.30 0.39 -2.09; O 0.90 0.24 2.00; N 2.39 -0.46 -0.18; Si -0.60 -0.13 2.48; Si -0.31 2.03 -1.57; Si 1.88 -0.31 -1.78; Si 2.40 -0.19 1.56; O -1.54 1.17 2.27; Si -1.35 2.43 1.16; N 0.82 -2.97 -0.12; Si 2.39 -2.25 0.10; N -0.77 -2.20 -2.34; Si -0.31 -0.77 -3.25; O 1.80 -1.95 -2.16; Si -1.91 -2.56 1.30"}, "highest_top": {"distance_from_the_lowest_site_Å": 8.6, "film's_bonds_changed_since_then": "none", "neighbours_Å": "N 2.05, N 2.19, O 2.21, O 2.26, N 2.34, Si 2.48", "guest's_Bader_charge_e": 0.9, "cell's_moment_μB": 0, "film's_strain_energy_eV": 0.57, "atoms_within_3.6_Å_of_the_guest_xyz": "N -1.78 -0.98 -0.24; N 0.40 -0.83 -1.98; O -0.38 -0.37 2.15; O 0.28 1.91 -1.19; N 2.29 0.41 -0.21; Si 1.51 1.96 -0.06; Si -0.85 -1.93 -1.39; N -1.60 1.62 1.25; Si -2.56 0.39 0.50; Si 2.06 -0.98 -1.33; Si -0.39 1.28 2.43; N 1.01 2.03 1.69; O 1.84 -2.21 -0.21; Si -0.54 -1.84 2.79; O 0.65 -2.68 2.12; Si -2.49 -2.43 0.43"}, "hops": [{"top_eV": 0.66, "neighbours_at_the_top_Å": "N 1.75, O 1.84, N 2.07", "next_site_eV": 0.23, "neighbours_there_Å": "N 1.80, N 2.00, O 2.14", "guest_moves_Å": 2.6, "film's_largest_move_Å": 0.2}, {"top_eV": 1.17, "neighbours_at_the_top_Å": "N 2.16, N 2.42", "next_site_eV": 0.62, "neighbours_there_Å": "O 2.13, N 2.27, N 2.29, N 2.43, O 2.48", "guest_moves_Å": 3.9, "film's_largest_move_Å": 0.2}, {"top_eV": 1.19, "neighbours_at_the_top_Å": "N 2.10", "next_site_eV": 0.86, "neighbours_there_Å": "O 2.03, N 2.13, N 2.19, N 2.29, N 2.43", "guest_moves_Å": 5.6, "film's_largest_move_Å": 0.2, "lesser_sites_passed": 1}, {"top_eV": 1.38, "neighbours_at_the_top_Å": "N 2.05, N 2.19, O 2.21, O 2.26, N 2.34, Si 2.48", "next_site_eV": 0.65, "neighbours_there_Å": "O 1.93, O 2.01, O 2.02, N 2.13", "guest_moves_Å": 4.3, "film's_largest_move_Å": 0.2}, {"top_eV": 1.31, "neighbours_at_the_top_Å": "O 1.98, O 2.07, N 2.45, N 2.54, Si 2.72", "next_site_eV": 0.61, "neighbours_there_Å": "O 1.89, O 2.04, N 2.20", "guest_moves_Å": 3.4, "film's_largest_move_Å": 0.2}], "film's_bonds_changed_at_the_end": "none", "lasting_change_in_the_film_eV": 0.0}}}, "doubts": ["Some of these results are doubtful; see the notes after them."], "notes_on_the_results": {"doubts": ["At the lowest site in cell 3, the guest binds to or undoes a flaw of the cell's own (N with 2 bonds), which may hold some of the charge, and may be rarer in a real film."]}, "run_times": ["further relaxations at one charge, in r²SCAN at the searches' cutoff, in our DFT code, 3 runs (111 atoms): 600 to 1,074 s each on 8 vCPUs (AMD EPYC, Intel Xeon).", "a stretch of the search for hops, in r²SCAN at the searches' cutoff, in our DFT code, 8 runs (111 atoms): 949 to 7,901 s each on 8 vCPUs (AMD EPYC, Intel Xeon).", "single points in r²SCAN, with the search for lower states, in our DFT code, 8 runs (110 to 111 atoms): 77 to 263 s each on 8 vCPUs (AMD EPYC, Intel Xeon).", "single points in r²SCAN, then r²SCAN+rVV10, then PBEsol, with the search for lower states, in our DFT code, 9 runs (111 atoms): 74 to 159 s each on 8 vCPUs (AMD EPYC, Intel Xeon).", "single points in HSE06, then DD-PBE0, with the search for lower states, in our DFT code, 9 runs (111 atoms): 12 to 24 s each on one H200.", "relaxations of the film with the guest taken out, in r²SCAN at the searches' cutoff, in our DFT code, 3 runs (110 atoms): 144 to 155 s each on 4 vCPUs (AMD EPYC).", "single point with r²SCAN, then the RPA, in our DFT code, 3 runs (111 atoms): 33 to 40 s each on one H200."]}